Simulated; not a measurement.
{"formula": "FeGe", "space_group": "C2/m", "property": "surface energy and work function", "of": {"face": "(3 1 -2)", "termination": "FeGe2, with 2 Fe at 0.26 Å beneath it as cut"}, "method": {"name": "r²SCAN on a slab", "program": "dft", "known_error": "In our r²SCAN tests on four faces of Fe and Ni, work functions were 0.25 to 1.0 eV too low, and Fe's mean surface energy matched measurement; other magnets' are untested."}, "notes": ["The slab was started in the crystal's magnetic order, and no other was tried at the face.", "The surface stress is rough: in our test on one face of a metal, it went from 0.8 to 1.9 N/m with the mesh and the thickness.", "The moments are sizes, for each element's outermost atoms, however deep those lie. Each is within a sphere whose radius is about 0.4 of its atom's shortest bond, so a change in that bond at the face changes the value by that alone.", "The cut breaks 24.7 Fe–Ge (2.45 to 2.76 Å), 8.8 Fe–Fe (2.47 to 2.62 Å) and 1.8 Ge–Ge (2.66 Å) bonds per nm², for the two new faces together.", "The slab is bare and stoichiometric. A learned potential (PET-OMat) chose its cut and starting positions, from which r²SCAN relaxed it. A reconstruction may have been missed, and no other thickness was tried.", "The remaining notes are on the crystal's structure and ground state.", "A real form can lie above another if it is made at high pressure or temperature. DFT can also misrank two forms, as r²SCAN puts rutile above anatase, and hcp Co above bcc.", "r²SCAN puts the magnetic metals Cr, Fe and Co too low in energy beside many of their compounds, so one that has been made can seem unstable, most of all where that element is among its competing phases.", "r²SCAN can give a metal moments that are too large, or that the real one lacks, and can choose the wrong order."], "caution": "The crystal's structure or ground state is in some doubt; see the notes after the results.", "structure": {"cell": {"a": 11.754, "b": 4.028, "c": 4.947, "beta": 104.42}, "sites": [["Fe", "2a", 0, 0, 0], ["Fe", "2c", 0, 0, 0.5], ["Fe", "4i", 0.2031, 0, 0.3712], ["Ge", "4i", 0.1898, 0, 0.8573], ["Ge", "4i", 0.4339, 0, 0.7076]], "relaxed_in": "r²SCAN", "starting_structure": "a calculated one from the Materials Project", "slab": {"atoms": 48, "thickness_A": 12.0, "surface_cell": {"a": 6.97, "b": 8.43, "gamma": 75.1}}}, "values": {"surface_energy_J_per_m2": 1.32, "work_function_eV": 4.58, "tensile_surface_stress_averaged_over_directions_N_per_m": 2.3, "outer_atoms_move_out_from_slab_middle_A": {"Ge": {"least": 0.05, "greatest": 0.18}, "Fe": -0.2}, "moment_within_spheres_of_topmost_atoms_μB": {"Fe": 2.91}, "their_moment_within_spheres_in_the_crystal_μB": {"Fe": 2.55}}, "ground_state": {"method": "r²SCAN", "program": "dft", "energy_above_hull_meV_per_atom": 79, "magnetic_order": "ferromagnetic"}, "notes_on_the_results": {"notes": ["The remaining notes are on the crystal's structure and ground state.", "Another structure of this formula, one from the Materials Project in space group P6/mmm, lies 20 meV per atom below the crystal."]}, "run_times": {"this_property": ["The learned potential PET-OMat, first guess at the structure, which DFT may not use (8 atoms): 7 s on 4 vCPUs (AMD EPYC).", "The learned potential PET-OMat, screening and relaxations of candidate slabs, 3 runs (at most 96 atoms): from 50 s (1 face) to 2.8 min (16 faces) on 16 vCPUs, summing to 5.7 min.", "r²SCAN relaxation in a fixed cell, 3 runs (spin-polarised, cell with vacuum): from 67 s (16 atoms, 72 k-points, 6 steps) to 3.7 min (48 atoms, 30 k-points, 5 steps) on 16 vCPUs (AMD EPYC), summing to 7.7 min.", "r²SCAN single point, 6 runs (spin-polarised): from 55 s (8 atoms, 1,848 k-points) to 7.1 min (48 atoms, 55 k-points, cell with vacuum) on 16 vCPUs, summing to 15 min.", "Together these used 7.5 vCPU-hours.", "These runs were for 3 cuts of its faces together."]}}